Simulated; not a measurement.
{"formula": "Bi2In2Se5", "space_group": "P-3m1", "property": "band gap", "method": {"name": "HSE06, without phonons or spin–orbit coupling, but for the values that name the coupling", "program": "dft", "known_error": "In our tests HSE06 closed several narrow gaps, of up to 0.3 eV, and an optical one of 0.75 eV. A zero can also be false where the real crystal has a lower symmetry."}, "notes": ["The calculation keeps the crystal's symmetry, so it could miss a gap that needs orbitals or charges to order, or atoms to pair."], "structure": {"cell": {"a": 4.157, "c": 16.326}, "sites": [["Bi", "2c", 0, 0, 0.322], ["In", "2d", "1/3", "2/3", 0.1005], ["Se", "1a", 0, 0, 0], ["Se", "2d", "1/3", "2/3", 0.4157], ["Se", "2d", "1/3", "2/3", 0.799]], "relaxed_in": "r²SCAN+rVV10", "starting_structure": "a calculated one from the Alexandria database"}, "values": {"band_gap_eV": 0.0, "band_gap_with_spin_orbit_eV": 0.0}, "ground_state": {"method": "r²SCAN+rVV10", "program": "dft", "energy_above_hull_meV_per_atom": 59, "band_gap_eV": 0.0, "band_gap_with_spin_orbit_eV": 0.0, "magnetic_order": "none"}, "notes_on_the_results": {"notes": ["The valence and conduction bands overlap, by at least 0.45 eV.", "When HSE06 is made self-consistent with spin–orbit coupling, any gap is still under 0.05 eV.", "The remaining notes are on the crystal's structure and ground state.", "Spin–orbit coupling takes the ground state's density of states at the Fermi level from 0.16 to 0.22 per eV per atom."]}, "run_times": {"this_property": ["HSE06 single point with band energies (9 atoms, 98 k-points, bands at 6 k-points): 2.4 min on 16 vCPUs (Intel Xeon).", "HSE06+SOC single point with band energies (9 atoms, 98 k-points, bands at 3 k-points): 4.4 min on 32 vCPUs (AMD EPYC).", "Together these used 3.0 vCPU-hours."]}}